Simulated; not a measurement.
{"material": "amorphous Al₃₈Si₃₆B₂₆ oxide", "family": "silicate glasses and oxynitrides", "design": {"base": "B", "second": "Si", "second_percent": 36, "third": "Al", "third_percent": 38, "fourth": null, "fourth_percent": 0, "nitrogen": 0}, "nominal_atomic_percent": {"Al": 14.18, "B": 9.7, "O": 62.69, "Si": 13.43}, "method": "One cell of this glass, which learned potentials quenched from the melt and DFT then relaxed. One cell's values scatter about the glass's. Springs kept the hot anions from pairing. So fast a quench leaves more disorder than a real glass has, and the composition may really crystallise or unmix. VASP then calculated the cells in r²SCAN+rVV10 at one k-point, without spin. A cell counts as relaxed if no force is over 0.15 eV/Å. A learned potential proposes how the ions follow a strain or a field, and directions in which it slides are pinned. That can leave one cell's modulus a fifth too high. The moduli are Voigt's averages, an upper bound. Neighbours are counted within 1.32 times the cation's usual distance to its three nearest anions, and their means are over the cations. The mean bond length averages each kind of bond's median. The formation energy is from the elements' crystals and molecules, whose runs had their own cutoff and k-meshes, with no correction. The electrons' responses are plain r²SCAN's. The spectrum is of independent electrons on a finer mesh, with the empty bands raised by HSE06's shift. Tauc's line is fitted where α is 30,000 to 200,000 per cm, and no gap is given where it ends well below the cells' lowest transitions. The index is at 633 nm, from ε∞ in a finite field, with that spectrum's dispersion.", "check_against_measurements": {"summary": "Against measurements on dense films and bulk glasses of oxides and oxynitrides, this method's mean error, and its root-mean-square error in a change, were: density 1% low and 5% (45 cases); Young's modulus 18% low and 21% (29 cases); index 1% high and 3% (34 cases); dielectric constant κ 3% low and 37% (76 cases); Tauc gap 13% low and 23% (31 cases, and 1 with no value). Over amorphous materials of all sorts, they were 1% high and 2% for 50 bond lengths, and 1% high and 13% for 53 coordination numbers. No formation energy or thermal conductivity was compared.", "properties": {"density": {"bar": "met", "least_change_taken_as_resolved": "12%"}, "Young's modulus": {"bar": "missed, with an error in a change of 21% (23% among films), against a bar of 11% and 64% for predicting no change", "least_change_taken_as_resolved": "26%"}, "refractive index": {"bar": "missed, with an error in a change of 4.1% among films, against a bar of 3.5% and 19% for predicting no change", "least_change_taken_as_resolved": "7%"}, "dielectric constant κ": {"bar": "missed, with an error in a change of 37% (45% among films), against a bar of 15% and 90% for predicting no change", "least_change_taken_as_resolved": "57%"}, "Tauc gap": {"bar": "missed, with an error in a change of 23%, against a bar of 9% and 39% for predicting no change", "least_change_taken_as_resolved": "26%"}, "mean bond length": {"bar": "missed, with an error in a change of 2.7% among films, against a bar of 2% and 22% for predicting no change", "least_change_taken_as_resolved": "4%"}, "mean coordination number": {"bar": "missed, with an error in a change of 13% (15% among films), against a bar of 10% and 69% for predicting no change", "least_change_taken_as_resolved": "17%"}}}, "atoms_in_the_cell": {"Al": 14, "B": 10, "O": 62, "Si": 13}, "density_g_per_cm3": 2.567, "youngs_modulus_gpa": 82.769, "mean_coordination": 3.892, "mean_bond_length_angstrom": 1.634, "formation_energy_ev_per_atom": -2.919, "bulk_modulus_gpa": 59.587, "shear_modulus_gpa": 32.625, "failures": [], "structure_from_the_learned_potential": {"cubic_cell_side_angstrom": 10.634, "positions_angstrom": {"Al": [[8.563, 4.022, 0.149], [7.207, 8.2, 4.049], [0.008, 1.868, 7.669], [1.886, 1.155, 3.335], [4.875, 1.471, 7.949], [0.125, 3.89, 2.642], [2.805, 8.015, 5.946], [8.806, 0.23, 3.518], [3.316, 7.823, 0.214], [8.184, 6.723, 10.332], [0.455, 5.819, 0.787], [2.769, 2.839, 1.422], [3.679, 5.153, 5.398], [5.619, 8.142, 1.615]], "B": [[6.859, 8.433, 9.619], [5.328, 10.147, 10.235], [8.421, 2.156, 5.832], [3.058, 0.811, 9.866], [9.611, 9.628, 7.095], [8.365, 5.272, 7.965], [8.507, 3.788, 4.182], [1.415, 3.771, 6.231], [4.82, 1.579, 2.975], [2.453, 1.532, 6.133]], "O": [[5.572, 4.749, 2.002], [4.493, 9.187, 0.463], [8.462, 9.218, 3.545], [2.364, 0.937, 4.969], [5.081, 0.758, 4.047], [7.691, 7.272, 5.444], [2.864, 1.853, 0.021], [4.376, 0.463, 9.44], [6.737, 6.987, 2.752], [1.932, 7.081, 4.783], [7.817, 3.169, 5.175], [3.349, 7.215, 9.256], [5.63, 9.025, 3.132], [9.8, 3.444, 3.988], [1.243, 2.353, 6.45], [3.352, 1.46, 7.103], [4.226, 6.927, 1.472], [9.122, 2.217, 6.955], [7.598, 2.628, 0.255], [2.019, 0.05, 9.354], [0.836, 5.399, 9.794], [0.03, 10.579, 7.585], [7.826, 7.772, 8.949], [2.106, 10.267, 2.448], [3.964, 5.657, 3.781], [9.961, 8.481, 6.502], [5.735, 2.074, 2.127], [0.372, 8.682, 9.222], [8.343, 10.021, 7.287], [0.592, 2.849, 8.987], [3.478, 6.491, 6.702], [6.152, 0.826, 7.002], [2.856, 4.604, 8.514], [5.478, 2.997, 8.408], [5.26, 5.612, 8.453], [9.207, 6.095, 7.298], [7.361, 4.612, 7.378], [6.838, 7.916, 0.327], [3.854, 9.101, 5.12], [6.018, 9.393, 9.215], [6.26, 0.242, 0.412], [0.762, 4.574, 7.114], [7.752, 5.449, 0.916], [2.257, 4.123, 5.28], [10.084, 4.259, 1.049], [0.387, 8.227, 3.085], [6.412, 9.515, 5.343], [0.715, 5.663, 2.666], [7.88, 4.697, 3.399], [3.522, 1.951, 2.77], [3.029, 4.556, 1.408], [9.809, 7.128, 0.414], [2.13, 8.968, 7.215], [8.121, 1.093, 2.232], [4.999, 4.323, 6.15], [10.569, 9.661, 1.023], [1.59, 7.567, 0.671], [10.589, 0.298, 3.437], [1.267, 2.602, 2.392], [8.178, 0.853, 5.217], [10.06, 6.439, 4.819], [8.592, 5.131, 9.352]], "Si": [[0.661, 6.856, 3.873], [0.238, 8.356, 0.147], [9.154, 7.069, 6.012], [6.959, 1.476, 1.203], [0.604, 9.715, 2.53], [5.771, 4.317, 7.563], [1.3, 9.666, 8.33], [3.704, 5.999, 8.298], [5.036, 9.83, 4.408], [7.203, 10.568, 6.292], [4.119, 5.43, 2.226], [1.235, 4.337, 8.694], [6.972, 5.445, 2.343]]}}, "structure_relaxed_by_dft": {"cubic_cell_side_angstrom": 10.603, "positions_angstrom": {"Al": [[8.574, 3.994, 0.136], [7.181, 8.163, 4.032], [10.588, 1.861, 7.681], [1.899, 1.168, 3.325], [4.852, 1.48, 7.93], [0.137, 3.887, 2.656], [2.805, 7.993, 5.939], [8.793, 0.219, 3.53], [3.3, 7.822, 0.216], [8.164, 6.682, 10.297], [0.47, 5.81, 0.797], [2.755, 2.843, 1.398], [3.66, 5.134, 5.386], [5.611, 8.116, 1.595]], "B": [[6.841, 8.384, 9.55], [5.329, 10.11, 10.183], [8.385, 2.144, 5.839], [3.058, 0.803, 9.843], [9.567, 9.606, 7.096], [8.362, 5.247, 7.932], [8.469, 3.773, 4.183], [1.386, 3.756, 6.211], [4.827, 1.583, 2.936], [2.428, 1.529, 6.134]], "O": [[5.536, 4.733, 1.969], [4.492, 9.168, 0.453], [8.448, 9.174, 3.547], [2.374, 0.953, 4.957], [5.092, 0.761, 4.01], [7.638, 7.239, 5.438], [2.854, 1.863, 0.001], [4.383, 0.468, 9.413], [6.722, 6.962, 2.727], [1.921, 7.061, 4.789], [7.773, 3.142, 5.164], [3.332, 7.209, 9.234], [5.619, 8.989, 3.118], [9.772, 3.446, 3.997], [1.201, 2.335, 6.439], [3.305, 1.461, 7.131], [4.206, 6.924, 1.471], [9.071, 2.213, 6.97], [7.635, 2.581, 0.217], [2.029, 10.6, 9.372], [0.828, 5.414, 9.764], [0.019, 10.556, 7.593], [7.815, 7.718, 8.891], [2.115, 10.257, 2.422], [3.943, 5.64, 3.767], [9.916, 8.473, 6.475], [5.735, 2.058, 2.066], [0.347, 8.639, 9.188], [8.297, 9.991, 7.307], [0.577, 2.853, 8.983], [3.471, 6.472, 6.686], [6.12, 0.847, 6.964], [2.852, 4.593, 8.501], [5.467, 2.994, 8.414], [5.256, 5.606, 8.446], [9.2, 6.071, 7.263], [7.349, 4.595, 7.349], [6.814, 7.867, 0.299], [3.842, 9.081, 5.102], [5.999, 9.347, 9.147], [6.294, 0.205, 0.388], [0.753, 4.574, 7.097], [7.73, 5.402, 0.9], [2.242, 4.098, 5.263], [10.073, 4.251, 1.06], [0.402, 8.219, 3.069], [6.392, 9.485, 5.329], [0.721, 5.659, 2.669], [7.833, 4.668, 3.389], [3.528, 1.966, 2.742], [2.987, 4.568, 1.385], [9.769, 7.108, 0.433], [2.11, 8.955, 7.184], [8.11, 1.077, 2.242], [4.981, 4.308, 6.143], [10.525, 9.657, 1.014], [1.581, 7.56, 0.675], [10.574, 0.308, 3.444], [1.267, 2.596, 2.385], [8.171, 0.829, 5.22], [10.005, 6.437, 4.782], [8.592, 5.101, 9.318]], "Si": [[0.657, 6.851, 3.865], [0.22, 8.337, 0.152], [9.115, 7.058, 5.993], [6.976, 1.45, 1.175], [0.611, 9.706, 2.515], [5.762, 4.308, 7.554], [1.289, 9.63, 8.319], [3.697, 5.991, 8.282], [5.026, 9.808, 4.389], [7.177, 10.536, 6.29], [4.09, 5.426, 2.208], [1.227, 4.34, 8.676], [6.943, 5.414, 2.321]]}}, "run_times": ["melt and quench on the learned potential PET-MAD-S 1.6 (with VASP's single points, to correct its pressure), 6 runs (99 to 102 atoms): 6,320 to 8,778 s each on 4 vCPUs (AMD EPYC).", "r²SCAN+rVV10 relaxation in VASP, 6 runs (99 to 102 atoms): 193 to 539 s each on 16 vCPUs (AMD EPYC, Intel Xeon).", "r²SCAN response to a field in VASP, 4 runs (99 to 102 atoms): 537 to 1,494 s each on 16 vCPUs (AMD EPYC, Intel Xeon).", "r²SCAN response to a field in VASP (again, by damped steps, as the Born charges had missed their sum rule), 3 runs (99 to 102 atoms): 975 to 2,071 s each on 16 vCPUs (AMD EPYC, Intel Xeon).", "r²SCAN+rVV10 force constants in VASP, 4 runs (99 to 102 atoms): 438 to 824 s each on 16 vCPUs (AMD EPYC, Intel Xeon).", "r²SCAN+rVV10 elastic constants in VASP, 6 runs (99 to 102 atoms): 643 to 1,176 s each on 16 vCPUs (AMD EPYC, Intel Xeon).", "HSE06 levels in VASP, 4 runs (99 to 102 atoms): 75 to 184 s each on 16 vCPUs (AMD EPYC, Intel Xeon).", "r²SCAN optical spectrum in VASP, 4 runs (99 to 102 atoms): 469 to 759 s each on 16 vCPUs (AMD EPYC)."]}